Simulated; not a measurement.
{"formula": "V12RhGe3", "space_group": "Pmmm", "property": "electric field gradients and quadrupole couplings", "method": {"name": "r²SCAN", "program": "dft", "known_error": "In our tests on 74 crystals, 83 quadrupole couplings of various elements lay typically 10% from the measured ones, and within 25% four times in five, though small ones can be far off."}, "notes": ["The gradients are for atoms at rest. Vzz is the tensor's principal value of largest size. A coupling is the size of eQVzz/h, for the isotope's tabulated quadrupole moment Q (Stone, IAEA, INDC(NDS)-0833, 2021). A site's number counts its element's sites in the structure's order."], "caution": "Some of these results are doubtful; see the notes after them.", "values": {"sites": {"V1": {"Vzz_1e21_V_per_m2": 2.7, "asymmetry": 0.67, "Vzz_axis": "along c", "isotope": "51V", "quadrupole_coupling_size_MHz": 3.39, "highest_NQR_line_MHz": 0.692}, "V2": {"Vzz_1e21_V_per_m2": 1.65, "asymmetry": 0.31, "Vzz_axis": "along b (towards a neighbouring V)", "isotope": "51V", "quadrupole_coupling_size_MHz": 2.07, "highest_NQR_line_MHz": 0.44}, "V3": {"Vzz_1e21_V_per_m2": -3.39, "asymmetry": 0.58, "Vzz_axis": "along b", "isotope": "51V", "quadrupole_coupling_size_MHz": 4.26, "highest_NQR_line_MHz": 0.88}, "V4": {"Vzz_1e21_V_per_m2": 0.65, "asymmetry": 0.16, "Vzz_axis": "along a", "isotope": "51V", "quadrupole_coupling_size_MHz": 0.817, "highest_NQR_line_MHz": 0.175}, "V5": {"Vzz_1e21_V_per_m2": -1.36, "asymmetry": 0.74, "Vzz_axis": "at 84° to its shortest bond (to V)", "isotope": "51V", "quadrupole_coupling_size_MHz": 1.71, "highest_NQR_line_MHz": 0.346}, "Rh": {"Vzz_1e21_V_per_m2": -2.08, "asymmetry": 0.3}, "Ge1": {"Vzz_1e21_V_per_m2": 0.95, "asymmetry": 0.2, "isotope": "73Ge", "quadrupole_coupling_size_MHz": 4.51, "highest_NQR_line_MHz": 0.75}, "Ge2": {"Vzz_1e21_V_per_m2": -0.19, "asymmetry": 0.28, "isotope": "73Ge", "quadrupole_coupling_size_MHz": 0.904, "highest_NQR_line_MHz": 0.15}}}, "structure": {"cell": {"a": 4.732, "b": 4.733, "c": 9.486}, "sites": [["V", "2m", 0, 0.2512, 0], ["V", "2n", 0, 0.2463, 0.5], ["V", "2s", 0.5, 0, 0.1186], ["V", "2s", 0.5, 0, 0.3694], ["V", "4x", 0.2504, 0.5, 0.2504], ["Rh", "1f", 0.5, 0.5, 0], ["Ge", "1h", 0.5, 0.5, 0.5], ["Ge", "2q", 0, 0, 0.2514]], "relaxed_in": "r²SCAN", "starting_structure": "a calculated one from the Alexandria database"}, "ground_state": {"method": "r²SCAN", "program": "dft", "energy_above_hull_meV_per_atom": 5, "magnetic_order": "none"}, "notes_on_the_results": {"notes": ["By Löwdin's projections, V1's d orbitals hold 4.00 electrons, and dxy + dx²−y² − (dxz + dyz)/2 − dz² is +0.16, with z along the axis of Vzz; V2's d orbitals hold 4.06 electrons, and dxy + dx²−y² − (dxz + dyz)/2 − dz² is −0.15, with z along the axis of Vzz; V3's d orbitals hold 4.04 electrons, and dxy + dx²−y² − (dxz + dyz)/2 − dz² is +0.17, with z along the axis of Vzz. These counts move charge from anions to cations, so they compare only between sites with like neighbours, and to about 0.03 electron. A positive imbalance makes Vzz more positive, but uneven p orbitals, which aren't counted, often outweigh it.", "At Rh, Ge1 and Ge2, a coarser mesh of k-points may change the gradient by up to a quarter, or by 0.04 × 10²¹ V/m² where it is small."]}, "run_times": {"this_property": ["r²SCAN single point with electric field gradients, 2 runs (16 atoms): 11 s (448 k-points) and 31 s (900 k-points) on 16 vCPUs (AMD EPYC).", "r²SCAN single point (16 atoms, 448 k-points): 24 s on 16 vCPUs (AMD EPYC).", "Together these used 18 vCPU-minutes."]}}